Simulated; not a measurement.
{"material": "amorphous SiO₂/largely crystalline HfO₂ with an oxide layer of Cs", "family": "dipole layers between amorphous silica and largely crystalline hafnia", "design": {"dopant": "Cs", "codopant": null, "share": 50}, "added_cations_1e14_per_cm2": {"Cs": 7.26}, "method": "Learned potentials made this structure. NEP89 quenched the two films, and PET-MAD relaxed them, and then, with every mass set to 25 u, melted the middle of the stack at 5000 K, held it at 3200 K for 4.5 ps, cooled it to 1400 K in 9 ps and then to 100 K, and relaxed it. r²SCAN at 500 eV (PAW, Γ point, dipole correction) then relaxed it for up to 12 steps, towards 0.12 eV/Å. Atoms tagged 0 stayed where the potentials put them, and those tagged 2 moved as one body. The undoped stacks' and crystalline oxides' values were calculated beforehand in the DFT code, with the same PAW files. A threshold shift is the vacuum step of a blank, which is the same stack with a layer of HfO₂, less this stack's.", "check_against_measurements": "This method missed its check: for six elements, differences between mean shifts were 0.32 V off, where 0.25 was allowed and predicting no change gives 0.44. That supports a large change's direction, and not its size. The other quantities are unchecked. No measured shift was compared for Cs.", "limits": "There is no silicon channel, gate metal or fixed charge, and the layer was put at the interface by hand. The potentials have no explicit long-range electrostatics. PET-MAD's energies favour large dipoles more than r²SCAN's do, so it probably exaggerates differences between layers. The slab's free faces can set its gap. The melt's height is fixed by an assumed volume for each oxide, which the added thickness mostly repeats.", "note": "This is one small glass. Its step scatters from glass to glass by 0.6 to 1.2 V, depending on the layer, so only the mean of many is a prediction. A state's shares are as the DFT code divides it among the atoms, and another division would give other shares.", "zero_of_the_shifts": "The blank only adds HfO₂ to HfO₂, which should shift nothing, yet its vacuum step lies 0.26 ± 0.05 V from that of the stack with no layer, for an unknown cause. So the zero of these shifts is unsure by about that much, and those from the blank were mostly more negative than the measured ones.", "threshold_shift_of_all_cells_V": {"mean": -2.41, "standard_error": 0.131, "cells": 118, "mean_from_the_stack_with_no_layer": -2.133}, "r2SCAN": {"vacuum_step_hafnia_less_silica_eV": 1.045, "slab_gap_eV": 2.785, "highest_filled_state_shares": {"O": 0.94, "Si": 0.0, "Hf": 0.04, "Cs": 0.02}, "lowest_empty_state_shares": {"O": 0.58, "Si": 0.15, "Hf": 0.01, "Cs": 0.26}, "threshold_shift_V": -2.473, "largest_force_left_eV_per_angstrom": 2.006, "dopants": {"Cs": {"effective_coordination_number": 4.61, "oxygen_bond_angstrom": 2.971, "share_of_its_oxygens_on_Si": 0.41, "share_of_its_oxygens_on_Hf": 0.59}}, "Si_O_Si_bridges": 48, "oxygens_on_one_Si": 1, "O_O_bonds": 0}, "structure_from_the_learned_potentials": {"cell_angstrom": [10.5, 10.5, 30.0], "elements": "O Si Si Si O O O Si O O O Si Si O Si O Si Si Si O Si O O Si O O O Si Si O O O O O Si O O Si O O Si O O O O Si O O Si O O O O Si O Si O O O Si Si O O Si O O O O O O O O O O O O O O O Hf O O O Hf O O O Hf O O Hf O Hf O O O O Hf O O O Hf O O Hf O O Hf Hf Hf O O O Hf O Hf O O O O O Hf Hf Hf Hf O O O Hf Hf O O Hf O O O Hf Hf Hf O Hf O O O Cs O Cs O Cs Cs Cs Cs Cs O Cs O", "tags": "001111000001101110010001101001100011101001111100110101001111100011011110122121111112121212212111211222211221211221212212121221111222122211212221111111111111", "positions_angstrom": [[3.377, 3.662, 5.73], [4.443, 4.417, 6.713], [7.136, 6.516, 8.904], [3.709, 1.049, 12.325], [7.662, 6.781, 12.16], [1.564, 6.304, 11.871], [4.053, 10.207, 8.178], [3.452, 9.07, 7.175], [10.32, 10.194, 5.543], [0.429, 7.787, 6.826], [9.6, 4.135, 7.041], [3.677, 8.771, 11.865], [4.714, 10.334, 9.689], [0.727, 4.237, 5.086], [4.839, 3.679, 12.266], [3.936, 0.885, 10.68], [0.952, 7.69, 11.215], [1.226, 7.245, 8.175], [0.24, 4.218, 8.16], [3.534, 4.631, 12.696], [5.361, 7.169, 6.658], [0.87, 9.965, 7.998], [9.397, 2.346, 5.052], [8.413, 7.907, 11.236], [0.798, 1.254, 9.837], [4.699, 8.564, 6.271], [8.102, 1.577, 11.259], [9.644, 3.925, 5.454], [10.428, 0.563, 8.673], [2.027, 8.833, 11.69], [9.028, 0.019, 9.341], [4.219, 6.012, 6.591], [7.773, 5.666, 7.685], [6.551, 6.678, 5.666], [0.781, 2.747, 10.453], [4.799, 3.458, 10.671], [10.261, 3.666, 9.568], [0.819, 9.331, 6.498], [4.832, 2.186, 12.911], [2.749, 7.837, 8.013], [1.814, 3.294, 5.932], [8.225, 7.491, 9.667], [2.312, 1.449, 12.883], [4.132, 9.99, 12.853], [6.094, 4.634, 12.616], [3.173, 5.965, 11.817], [6.019, 4.172, 6.321], [0.948, 5.666, 8.271], [7.802, 0.23, 10.395], [6.323, 0.2, 9.69], [9.992, 1.498, 7.42], [9.962, 7.942, 11.809], [1.41, 1.772, 5.522], [3.632, 4.104, 9.755], [2.364, 9.515, 6.047], [7.235, 5.285, 6.176], [3.954, 7.261, 12.432], [2.246, 3.413, 10.282], [0.749, 7.748, 9.641], [8.862, 2.738, 12.199], [7.218, 5.282, 11.628], [4.112, 3.984, 8.238], [5.928, 7.349, 8.186], [10.37, 1.303, 5.838], [6.658, 5.519, 10.11], [0.008, 2.702, 11.872], [1.483, 3.366, 7.53], [7.868, 9.431, 11.434], [4.473, 8.9, 10.461], [8.432, 4.232, 11.665], [3.525, 5.671, 10.262], [8.346, 4.826, 5.059], [1.611, 1.413, 21.325], [3.336, 5.317, 23.13], [10.334, 0.066, 23.127], [8.537, 1.499, 21.322], [6.834, 7.845, 22.94], [5.079, 3.919, 21.249], [6.952, 1.429, 19.153], [3.32, 8.052, 20.795], [5.023, 6.714, 21.381], [1.395, 3.816, 20.468], [8.736, 10.275, 17.164], [10.336, 3.843, 24.516], [6.792, 9.378, 19.107], [8.584, 2.55, 24.887], [8.4, 5.663, 17.393], [1.585, 1.18, 23.41], [3.206, 1.416, 19.241], [5.084, 7.802, 24.895], [3.336, 3.842, 24.513], [8.72, 2.459, 13.736], [5.087, 1.179, 23.41], [8.862, 3.82, 20.21], [1.586, 9.192, 21.226], [8.666, 9.164, 20.774], [3.334, 2.591, 22.926], [8.594, 10.468, 19.057], [5.113, 1.441, 21.087], [1.589, 4.99, 24.947], [3.335, 0.064, 23.124], [8.585, 6.435, 23.427], [1.584, 2.549, 24.881], [6.626, 6.75, 19.371], [1.762, 5.398, 19.205], [8.585, 10.246, 24.944], [10.336, 5.319, 23.134], [6.854, 8.178, 20.807], [10.334, 9.099, 24.522], [1.582, 0.036, 19.772], [6.61, 4.208, 19.238], [5.085, 2.548, 24.882], [10.328, 2.595, 22.929], [8.34, 5.581, 19.298], [5.086, 4.989, 24.945], [10.365, 7.915, 20.77], [10.326, 7.846, 22.941], [8.582, 7.803, 24.902], [1.644, 6.666, 21.238], [6.834, 2.593, 22.927], [10.336, 6.405, 19.362], [8.584, 1.183, 23.412], [6.849, 2.705, 20.705], [5.087, 6.431, 23.424], [6.836, 3.842, 24.515], [0.108, 9.238, 19.126], [5.054, 9.191, 20.919], [1.372, 5.008, 17.39], [5.089, 0.097, 19.264], [3.335, 9.098, 24.519], [6.837, 5.318, 23.132], [1.586, 10.245, 24.941], [10.292, 2.59, 20.831], [5.084, 10.245, 24.942], [1.582, 7.803, 24.894], [8.587, 4.991, 24.948], [5.061, 5.382, 19.89], [3.34, 2.762, 20.734], [6.835, 9.097, 24.522], [3.561, 4.159, 19.222], [1.585, 6.432, 23.424], [6.836, 0.065, 23.127], [3.333, 7.843, 22.939], [8.531, 6.68, 21.252], [9.28, 2.973, 16.996], [3.448, 6.676, 19.25], [2.63, 10.352, 16.345], [3.188, 9.404, 19.174], [6.907, 0.492, 15.015], [10.308, 7.56, 16.715], [6.244, 7.726, 16.698], [0.004, 0.028, 13.41], [1.016, 4.254, 14.352], [10.385, 1.321, 19.272], [4.941, 3.073, 17.008], [5.024, 0.18, 17.299]]}, "structure_after_r2SCAN": {"cell_angstrom": [10.5, 10.5, 30.0], "elements": "O Si Si Si O O O Si O O O Si Si O Si O Si Si Si O Si O O Si O O O Si Si O O O O O Si O O Si O O Si O O O O Si O O Si O O O O Si O Si O O O Si Si O O Si O O O O O O O O O O O O O O O Hf O O O Hf O O O Hf O O Hf O Hf O O O O Hf O O O Hf O O Hf O O Hf Hf Hf O O O Hf O Hf O O O O O Hf Hf Hf Hf O O O Hf Hf O O Hf O O O Hf Hf Hf O Hf O O O Cs O Cs O Cs Cs Cs Cs Cs O Cs O", "tags": "001111000001101110010001101001100011101001111100110101001111100011011110122121111112121212212111211222211221211221212212121221111222122211212221111111111111", "positions_angstrom": [[3.377, 3.662, 5.73], [4.443, 4.417, 6.713], [7.124, 6.516, 8.895], [3.487, 1.392, 11.913], [7.576, 6.848, 12.122], [1.435, 6.482, 11.841], [4.053, 10.207, 8.178], [3.452, 9.07, 7.175], [10.32, 10.194, 5.543], [0.429, 7.787, 6.826], [9.6, 4.135, 7.041], [3.436, 9.032, 11.775], [4.759, 10.425, 9.6], [0.727, 4.237, 5.086], [4.678, 3.926, 12.282], [4.083, 1.155, 10.416], [0.794, 7.83, 11.148], [1.226, 7.245, 8.175], [0.24, 4.218, 8.16], [3.41, 4.9, 12.71], [5.361, 7.169, 6.658], [0.87, 9.965, 7.998], [9.397, 2.346, 5.052], [8.309, 7.982, 11.189], [0.836, 1.23, 9.801], [4.699, 8.564, 6.271], [7.93, 1.674, 10.926], [9.644, 3.925, 5.454], [10.428, 0.563, 8.673], [1.821, 9.034, 11.525], [9.05, -0.048, 9.301], [4.219, 6.012, 6.591], [7.773, 5.666, 7.685], [6.551, 6.678, 5.666], [0.939, 2.65, 10.612], [4.743, 3.719, 10.697], [10.38, 3.575, 9.58], [0.819, 9.331, 6.498], [4.485, 2.402, 12.836], [2.749, 7.837, 8.013], [1.814, 3.294, 5.932], [8.202, 7.5, 9.638], [2.036, 1.924, 11.99], [3.696, 10.393, 12.648], [5.99, 4.796, 12.677], [3.047, 6.193, 11.786], [6.019, 4.172, 6.321], [0.948, 5.666, 8.271], [7.764, 0.242, 10.238], [6.351, 0.141, 9.452], [9.992, 1.498, 7.42], [9.831, 8.065, 11.778], [1.41, 1.772, 5.522], [3.596, 4.314, 9.723], [2.364, 9.515, 6.047], [7.235, 5.285, 6.176], [3.743, 7.551, 12.423], [2.217, 3.644, 10.105], [0.625, 7.775, 9.576], [8.682, 2.702, 11.98], [7.117, 5.339, 11.618], [4.112, 3.984, 8.238], [5.928, 7.349, 8.186], [10.37, 1.303, 5.838], [6.574, 5.579, 10.101], [-0.196, 2.66, 11.814], [1.483, 3.366, 7.53], [7.714, 9.487, 11.323], [4.41, 9.092, 10.491], [8.295, 4.266, 11.612], [3.479, 5.893, 10.247], [8.346, 4.826, 5.059], [1.773, 1.115, 20.388], [3.519, 5.0, 22.204], [10.518, -0.251, 22.201], [8.727, 1.132, 20.355], [7.018, 7.527, 22.014], [5.265, 3.632, 20.334], [7.06, 1.075, 18.315], [3.531, 7.781, 19.915], [5.259, 6.408, 20.434], [1.534, 3.516, 19.489], [8.82, 9.979, 16.318], [10.519, 3.526, 23.589], [6.981, 9.047, 18.211], [8.767, 2.232, 23.961], [8.805, 5.328, 16.547], [1.768, 0.862, 22.483], [3.352, 1.13, 18.349], [5.268, 7.484, 23.969], [3.519, 3.524, 23.586], [8.358, 2.308, 13.455], [5.27, 0.861, 22.483], [8.989, 3.527, 19.442], [1.745, 8.902, 20.302], [8.831, 8.85, 19.896], [3.517, 2.273, 22.0], [8.749, 10.186, 18.258], [5.243, 1.144, 20.196], [1.772, 4.672, 24.02], [3.518, -0.254, 22.198], [8.768, 6.118, 22.501], [1.768, 2.232, 23.954], [6.871, 6.417, 18.414], [1.984, 5.175, 18.381], [8.769, 9.928, 24.017], [10.519, 5.002, 22.208], [7.008, 7.838, 19.888], [10.517, 8.781, 23.596], [1.756, -0.257, 18.822], [6.829, 3.887, 18.345], [5.268, 2.231, 23.955], [10.511, 2.277, 22.002], [8.6, 5.266, 18.474], [5.269, 4.671, 24.019], [10.55, 7.657, 19.886], [10.509, 7.528, 22.014], [8.766, 7.485, 23.976], [1.872, 6.36, 20.293], [7.017, 2.275, 22.001], [10.55, 6.136, 18.503], [8.768, 0.865, 22.486], [6.997, 2.389, 19.84], [5.271, 6.113, 22.497], [7.02, 3.524, 23.589], [0.239, 8.967, 18.228], [5.24, 8.903, 20.006], [1.832, 5.174, 16.472], [5.253, -0.22, 18.326], [3.518, 8.78, 23.592], [7.02, 5.0, 22.206], [1.77, 9.927, 24.014], [10.471, 2.276, 19.9], [5.267, 9.927, 24.015], [1.766, 7.485, 23.968], [8.77, 4.673, 24.021], [5.282, 5.046, 18.943], [3.514, 2.457, 19.842], [7.019, 8.779, 23.595], [3.719, 3.872, 18.315], [1.769, 6.114, 22.497], [7.019, -0.253, 22.201], [3.516, 7.525, 22.012], [8.713, 6.371, 20.332], [8.34, 2.609, 16.221], [3.696, 6.42, 18.352], [3.502, 7.911, 15.844], [3.334, 9.094, 18.296], [6.615, 0.151, 14.223], [10.459, 7.472, 15.941], [6.924, 7.406, 15.807], [0.081, 0.29, 14.244], [0.349, 4.458, 14.202], [10.547, 1.064, 18.284], [3.555, 2.414, 15.945], [5.037, -0.294, 16.411]]}, "run_times": ["melt and quench of 2 cells with the learned potential PET-MAD, 64 runs (156 atoms): 2,062 to 5,764 s each on 4 vCPUs (AMD EPYC, Intel Xeon).", "r²SCAN relaxation, 125 runs (156 atoms): 145 to 1,074 s each on 16 vCPUs (AMD EPYC, Intel Xeon).", "HSE06 single point, 4 runs (156 atoms): 440 to 993 s each on 16 vCPUs (AMD EPYC, Intel Xeon)."]}